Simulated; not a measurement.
{"formula": "AlPO4", "space_group": "C2", "property": "band gap under pressure", "method": {"name": "r²SCAN, from cells of slightly less and more volume with the shape and atoms relaxed, at 0 K", "program": "dft", "known_error": "In our tests of r²SCAN on nine mostly stiff crystals without moments, the gap's dE/d ln V was on average 1.0 eV from the measured one and its dE/dP 7 meV per GPa, though a soft crystal's error per GPa can be many times that."}, "notes": ["The remaining notes are on the crystal's structure and ground state.", "A real form can lie above another if it is made at high pressure or temperature. DFT can also misrank two forms, as r²SCAN puts rutile above anatase, and hcp Co above bcc.", "The gap in r²SCAN is typically 20 to 30% too narrow, by our tests."], "caution": "Some of these results are doubtful; see the notes after them.", "values": {"gap_slope_with_pressure_meV_per_GPa": 92.5, "gap_slope_with_log_volume_eV": -0.99, "least_direct_gap_slope_with_log_volume_eV": -0.89, "hydrostatic_bulk_modulus_GPa": 10.7}, "measured": ["Measured on AlPO4 (phase not stated): bulk modulus 36 GPa.", "Measured on AlPO4 (α-quartz type, P3121): bulk modulus 29.3 GPa (298 K, adiabatic, Hill average from single-crystal constants, ultrasonic pulse)."], "structure": {"cell": {"a": 16.654, "b": 5.137, "c": 13.597, "beta": 91.37}, "sites": [["Al", "4c", 0.0494, 0, 0.2313], ["Al", "4c", 0.1481, 0.6058, 0.5367], ["Al", "4c", 0.168, 0.4881, 0.9146], ["P", "4c", 0.054, 0.4998, 0.7307], ["P", "4c", 0.1458, 0.9886, 0.0388], ["P", "4c", 0.165, 0.1054, 0.4127], ["O", "4c", 0.014, 0.6831, 0.2419], ["O", "4c", 0.0262, 0.2185, 0.7412], ["O", "4c", 0.0769, 0.5488, 0.6245], ["O", "4c", 0.0806, 0.0503, 0.1117], ["O", "4c", 0.1321, 0.9152, 0.4884], ["O", "4c", 0.1274, 0.5463, 0.7981], ["O", "4c", 0.1335, 0.7125, 0.9997], ["O", "4c", 0.1315, 0.0431, 0.3105], ["O", "4c", 0.1398, 0.1786, 0.9524], ["O", "4c", 0.1401, 0.3811, 0.441], ["O", "4c", 0.2281, 0.013, 0.0907], ["O", "4c", 0.2437, 0.5829, 0.5902]], "relaxed_in": "r²SCAN", "starting_structure": "a calculated one from the Materials Project"}, "ground_state": {"method": "r²SCAN", "program": "dft", "energy_above_hull_meV_per_atom": 14, "band_gap_eV": 6.34, "magnetic_order": "none"}, "notes_on_the_results": {"notes": ["With 2% less and more volume (steps of 0.02 in ln V), and the shape and atoms relaxed, the pressure changes by +0.23 and −0.20 GPa, which is a bulk modulus of 10.7 GPa. Each 1% of volume changes a by 0.49%, b by 0.19% and c by 0.31%, and the angles too.", "The r²SCAN gap changes by +19 meV when squeezed and by −20 meV when stretched, so dE/d ln V is −0.99 eV and dE/dP is 92.5 meV per GPa.", "The least direct gap changes by +17 meV when squeezed and by −19 meV when stretched, so its dE/d ln V is −0.89 eV and its dE/dP is 83.7 meV per GPa.", "A slope of under 1 eV in the volume is within the method's error, so even its sign is unsure.", "The remaining notes are on the crystal's structure and ground state.", "The crystal lies 14 meV per atom above another structure of this formula, a measured one (COD 9010367) in space group P3_121."]}, "run_times": {"this_property": ["r²SCAN relaxation in a fixed cell, 9 runs (36 atoms, 80 k-points): from 27 s (2 steps) to 1.8 min (5 steps) on 16 vCPUs, summing to 8.1 min.", "r²SCAN single point with band energies, 3 runs (36 atoms, 24 k-points, bands at 23 k-points): 23 to 28 s each on 16 vCPUs, summing to 76 s.", "Together these used 2.5 vCPU-hours."]}}